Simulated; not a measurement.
{"formula": "RbSnVCl6", "space_group": "P312", "property": "Bader charges", "method": {"name": "r²SCAN+U+rVV10 (U = 1 eV on V), with Bader's analysis of the density", "program": "our DFT code", "known_error": "In our tests on over 100 crystals, our DFT code's and VASP's mean charges of an element differed by 0.01 e in the median, and by about 0.3 e at most, in perchlorates, where our DFT code's match a calculation with all the electrons."}, "notes": ["A Bader charge is not an oxidation state: in a salt it's usually smaller, and in an alloy it also counts how the atoms share the space.", "Our own script averages the atoms' charges, and gives any maximum of the density on a bond between two like atoms of a non-metal or metalloid to those atoms.", "The values leave out spin–orbit coupling.", "The remaining notes are on the crystal's structure and ground state.", "In our tests on five chlorides and bromides, the gap in r²SCAN with a U was up to 1.5 eV too narrow.", "r²SCAN+U+rVV10 can choose the wrong magnetic order, or give one to a crystal that really has none."], "caution": "The crystal's structure or ground state is in some doubt; see the notes after the results.", "structure": {"cell": {"a": 6.887, "c": 6.769}, "sites": [["Rb", "1a", 0, 0, 0], ["Sn", "1d", "1/3", "2/3", 0.5], ["V", "1f", "2/3", "1/3", 0.5], ["Cl", "6l", 0.3892, 0.0443, 0.7069]], "relaxed_in": "r²SCAN+U+rVV10 (U = 1 eV on V)", "starting_structure": "a calculated one from the Alexandria database"}, "values": {"mean_charges_e": {"Rb": 0.88, "Sn": 1.38, "V": 1.78, "Cl": -0.67}, "mean_basin_volumes_Å3": {"Rb": 28.6, "Sn": 22.2, "V": 9.5, "Cl": 33.4}}, "ground_state": {"method": "r²SCAN+U+rVV10", "program": "our DFT code", "energy_above_hull_meV_per_atom": 87, "magnetic_order": "ferromagnetic", "kind_of_order_is_decided_in_this_method": false}, "notes_on_the_results": {"notes": ["The basins leave out 6% of the cell, where the density is under 0.001 electrons per bohr³.", "The remaining notes are on the crystal's structure and ground state.", "The magnetic order is undecided, since the lowest states are too close to rank with confidence."]}, "run_times": {"this_property": ["Our DFT code, r²SCAN+U+rVV10 single point with Bader charges (9 atoms, 150 k-points, spin-polarised): 72 s on 4 vCPUs (Intel Xeon)."]}}